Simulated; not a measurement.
{"formula": "ScRuRhSi", "space_group": "F-43m", "property": "plasma frequency and Fermi velocity", "method": {"name": "r²SCAN", "program": "The DFT code and BoltzTraP2 26.3.1", "known_error": "In our tests on 28 metals, its plasma frequencies missed the measured ones by 13% in the median and were mostly too high, most of all in the magnets Fe and FeSn, at 1.7 and 2.6 times the measured."}, "notes": ["BoltzTraP2 interpolated the bands from 752 irreducible k-points. The sums over the Fermi surface are at 300 K, without spin–orbit coupling. The plasma frequency is Drude's, unscreened. All electrons are taken to have one mean free path λ, which isn't calculated. Correlations that make electrons heavier are left out."], "caution": "Some of these results are doubtful; see the notes after them.", "values": {"plasma_frequency_eV": 1.47, "rms_fermi_velocity_1e5_m_per_s": 3.65, "resistivity_times_mean_free_path_1e-16_ohm_m2": 98.2}, "structure": {"cell": {"a": 6.08}, "sites": [["Sc", "4a", 0, 0, 0], ["Ru", "4c", 0.25, 0.25, 0.25], ["Rh", "4d", 0.75, 0.75, 0.75], ["Si", "4b", 0.5, 0.5, 0.5]], "relaxed_in": "r²SCAN", "starting_structure": "a calculated one from the Open Quantum Materials Database"}, "ground_state": {"method": "r²SCAN", "program": "dft", "energy_above_hull_meV_per_atom": 0, "magnetic_order": "none"}, "notes_on_the_results": {"notes": ["On their own k-mesh, these sums have 0.087 states per eV and atom at the Fermi level.", "In this method it has few carriers, whose number rests on a slight overlap of the bands, so these figures are only rough."]}, "run_times": {"this_property": ["r²SCAN single point with band energies, 7 runs (4 atoms, 9×9×9 k-mesh): from 8 s (bands at 56 k-points) to 19 s (bands at 752 k-points) on 4 vCPUs (AMD EPYC), summing to 87 s.", "BoltzTraP2, band interpolation and Boltzmann transport, 4 runs (4 atoms, 5 bands): from 10 s (56 irreducible k-points) to 19 s (752 irreducible k-points) on 4 vCPUs (AMD EPYC), summing to 54 s.", "Together these used 9.4 vCPU-minutes."]}}